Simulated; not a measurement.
{"formula": "CoMn2Ti3(PO4)6", "space_group": "P1", "property": "electric field gradients and quadrupole couplings", "method": {"name": "r²SCAN+U (U = 2.3 eV on Co, 1.7 eV on Mn and 1.4 eV on Ti)", "program": "dft", "known_error": "In our tests on 74 crystals, none a known magnet or with a U, 83 quadrupole couplings lay typically 10% from the measured ones, but small ones can be far off, and in four salts with nearly degenerate d orbitals Fe's Mössbauer splittings were mostly 1.6 to 3 times too large."}, "notes": ["The gradients are for atoms at rest. Vzz is the tensor's principal value of largest size. A coupling is the size of eQVzz/h, for the isotope's tabulated quadrupole moment Q (Stone, IAEA, INDC(NDS)-0833, 2021). A site's number counts its element's sites in the structure's order.", "The gradients are those of the magnetic state, whose order, uneven filling of the orbitals or slight distortion can give a site a gradient or an asymmetry that the structure's symmetry forbids. Where it makes a site's atoms differ, the largest is given. An NQR line leaves out the hyperfine field of that order, which would split it.", "The remaining notes are on the crystal's structure and ground state.", "In our tests on oxides, the gap in r²SCAN with a U missed measured ones by 0.5 eV on average, and was about as often too wide as too narrow.", "r²SCAN+U can choose the wrong magnetic order, or give one to a crystal that really has none.", "With a U, an order of the d orbitals can distort a crystal far more than it really does."], "caution": "The crystal's structure or ground state is in some doubt; see the notes after the results.", "values": {"sites": {"Co": {"Vzz_1e21_V_per_m2": 9.99, "asymmetry": 0.3, "Vzz_axis": "at 52° to its shortest bond (to O)", "isotope": "59Co", "quadrupole_coupling_size_MHz": 101, "highest_NQR_line_MHz": 21.5}, "Mn1": {"Vzz_1e21_V_per_m2": -4.13, "asymmetry": 0.04, "isotope": "55Mn", "quadrupole_coupling_size_MHz": 33.0, "highest_NQR_line_MHz": 9.89}, "Mn2": {"Vzz_1e21_V_per_m2": -2.93, "asymmetry": 0.04, "isotope": "55Mn", "quadrupole_coupling_size_MHz": 23.4, "highest_NQR_line_MHz": 7.0}, "Ti1": {"Vzz_1e21_V_per_m2": 0.158, "asymmetry": 0.18, "isotope": "49Ti", "quadrupole_coupling_size_MHz": 0.943, "highest_NQR_line_MHz": 0.201}, "Ti2": {"Vzz_1e21_V_per_m2": 0.47, "asymmetry": 0.08, "isotope": "49Ti", "quadrupole_coupling_size_MHz": 2.83, "highest_NQR_line_MHz": 0.606}, "Ti3": {"Vzz_1e21_V_per_m2": 0.39, "asymmetry": 0.58, "isotope": "49Ti", "quadrupole_coupling_size_MHz": 2.31, "highest_NQR_line_MHz": 0.477}, "P1": {"Vzz_1e21_V_per_m2": -3.47, "asymmetry": 0.27}, "P2": {"Vzz_1e21_V_per_m2": -2.33, "asymmetry": 0.76}, "P3": {"Vzz_1e21_V_per_m2": -3.43, "asymmetry": 0.27}, "P4": {"Vzz_1e21_V_per_m2": -2.42, "asymmetry": 0.72}, "P5": {"Vzz_1e21_V_per_m2": -3.55, "asymmetry": 0.27}, "P6": {"Vzz_1e21_V_per_m2": -2.4, "asymmetry": 0.73}, "O1": {"Vzz_1e21_V_per_m2": 9.1, "asymmetry": 0.14, "isotope": "17O", "quadrupole_coupling_size_MHz": 5.63, "highest_NQR_line_MHz": 1.68}, "O2": {"Vzz_1e21_V_per_m2": 9.3, "asymmetry": 0.69, "isotope": "17O", "quadrupole_coupling_size_MHz": 5.75, "highest_NQR_line_MHz": 1.6}, "O3": {"Vzz_1e21_V_per_m2": 9.57, "asymmetry": 0.46, "isotope": "17O", "quadrupole_coupling_size_MHz": 5.92, "highest_NQR_line_MHz": 1.71}, "O4": {"Vzz_1e21_V_per_m2": 9.83, "asymmetry": 0.05, "isotope": "17O", "quadrupole_coupling_size_MHz": 6.08, "highest_NQR_line_MHz": 1.82}, "O5": {"Vzz_1e21_V_per_m2": 9.06, "asymmetry": 0.13, "isotope": "17O", "quadrupole_coupling_size_MHz": 5.61, "highest_NQR_line_MHz": 1.68}, "O6": {"Vzz_1e21_V_per_m2": 9.5, "asymmetry": 0.54, "isotope": "17O", "quadrupole_coupling_size_MHz": 5.88, "highest_NQR_line_MHz": 1.68}, "O7": {"Vzz_1e21_V_per_m2": 9.28, "asymmetry": 0.69, "isotope": "17O", "quadrupole_coupling_size_MHz": 5.75, "highest_NQR_line_MHz": 1.6}, "O8": {"Vzz_1e21_V_per_m2": 9.85, "asymmetry": 0.04, "isotope": "17O", "quadrupole_coupling_size_MHz": 6.1, "highest_NQR_line_MHz": 1.83}, "O9": {"Vzz_1e21_V_per_m2": 9.5, "asymmetry": 0.08, "isotope": "17O", "quadrupole_coupling_size_MHz": 5.88, "highest_NQR_line_MHz": 1.76}, "O10": {"Vzz_1e21_V_per_m2": 9.49, "asymmetry": 0.53, "isotope": "17O", "quadrupole_coupling_size_MHz": 5.88, "highest_NQR_line_MHz": 1.68}, "O11": {"Vzz_1e21_V_per_m2": 9.29, "asymmetry": 0.69, "isotope": "17O", "quadrupole_coupling_size_MHz": 5.75, "highest_NQR_line_MHz": 1.6}, "O12": {"Vzz_1e21_V_per_m2": 9.91, "asymmetry": 0.11, "isotope": "17O", "quadrupole_coupling_size_MHz": 6.13, "highest_NQR_line_MHz": 1.84}, "O13": {"Vzz_1e21_V_per_m2": 9.48, "asymmetry": 0.08, "isotope": "17O", "quadrupole_coupling_size_MHz": 5.87, "highest_NQR_line_MHz": 1.76}, "O14": {"Vzz_1e21_V_per_m2": 9.32, "asymmetry": 0.6, "isotope": "17O", "quadrupole_coupling_size_MHz": 5.77, "highest_NQR_line_MHz": 1.63}, "O15": {"Vzz_1e21_V_per_m2": 9.47, "asymmetry": 0.55, "isotope": "17O", "quadrupole_coupling_size_MHz": 5.86, "highest_NQR_line_MHz": 1.67}, "O16": {"Vzz_1e21_V_per_m2": 9.9, "asymmetry": 0.12, "isotope": "17O", "quadrupole_coupling_size_MHz": 6.13, "highest_NQR_line_MHz": 1.83}, "O17": {"Vzz_1e21_V_per_m2": 9.5, "asymmetry": 0.08, "isotope": "17O", "quadrupole_coupling_size_MHz": 5.88, "highest_NQR_line_MHz": 1.76}, "O18": {"Vzz_1e21_V_per_m2": 9.5, "asymmetry": 0.43, "isotope": "17O", "quadrupole_coupling_size_MHz": 5.88, "highest_NQR_line_MHz": 1.71}, "O19": {"Vzz_1e21_V_per_m2": 9.32, "asymmetry": 0.59, "isotope": "17O", "quadrupole_coupling_size_MHz": 5.77, "highest_NQR_line_MHz": 1.63}, "O20": {"Vzz_1e21_V_per_m2": 9.07, "asymmetry": 0.21, "isotope": "17O", "quadrupole_coupling_size_MHz": 5.62, "highest_NQR_line_MHz": 1.67}, "O21": {"Vzz_1e21_V_per_m2": 9.9, "asymmetry": 0.12, "isotope": "17O", "quadrupole_coupling_size_MHz": 6.13, "highest_NQR_line_MHz": 1.83}, "O22": {"Vzz_1e21_V_per_m2": 9.48, "asymmetry": 0.42, "isotope": "17O", "quadrupole_coupling_size_MHz": 5.87, "highest_NQR_line_MHz": 1.7}, "O23": {"Vzz_1e21_V_per_m2": 9.33, "asymmetry": 0.6, "isotope": "17O", "quadrupole_coupling_size_MHz": 5.77, "highest_NQR_line_MHz": 1.63}, "O24": {"Vzz_1e21_V_per_m2": 9.82, "asymmetry": 0.04, "isotope": "17O", "quadrupole_coupling_size_MHz": 6.08, "highest_NQR_line_MHz": 1.82}}}, "structure": {"cell": {"a": 8.558, "b": 8.567, "c": 8.568, "alpha": 60.12, "beta": 60.09, "gamma": 60.16}, "sites": [["Co", "1a", 0, 0, 0], ["Mn", "1a", 0.3574, 0.3594, 0.3607], ["Mn", "1a", 0.8583, 0.8627, 0.8634], ["Ti", "1a", 0.2085, 0.2116, 0.2126], ["Ti", "1a", 0.5018, 0.5045, 0.5061], ["Ti", "1a", 0.712, 0.7155, 0.7156], ["P", "1a", 0.1021, 0.4021, 0.8142], ["P", "1a", 0.3155, 0.9027, 0.6051], ["P", "1a", 0.3983, 0.8123, 0.1072], ["P", "1a", 0.602, 0.3188, 0.9036], ["P", "1a", 0.8094, 0.1062, 0.402], ["P", "1a", 0.9005, 0.6043, 0.3196], ["O", "1a", 0.0515, 0.247, 0.8384], ["O", "1a", 0.096, 0.4428, 0.3018], ["O", "1a", 0.127, 0.901, 0.7656], ["O", "1a", 0.1633, 0.3555, 0.9799], ["O", "1a", 0.243, 0.8351, 0.0578], ["O", "1a", 0.2646, 0.4378, 0.619], ["O", "1a", 0.2977, 0.0982, 0.4438], ["O", "1a", 0.3513, 0.9787, 0.1678], ["O", "1a", 0.377, 0.7486, 0.5244], ["O", "1a", 0.4352, 0.6173, 0.2691], ["O", "1a", 0.4407, 0.2998, 0.0994], ["O", "1a", 0.4779, 0.861, 0.6662], ["O", "1a", 0.5207, 0.3803, 0.7498], ["O", "1a", 0.5918, 0.807, 0.9407], ["O", "1a", 0.6139, 0.2679, 0.4396], ["O", "1a", 0.6621, 0.4818, 0.8619], ["O", "1a", 0.7459, 0.5239, 0.3809], ["O", "1a", 0.7632, 0.1313, 0.9008], ["O", "1a", 0.8031, 0.9401, 0.5958], ["O", "1a", 0.8335, 0.0578, 0.2458], ["O", "1a", 0.8583, 0.6654, 0.482], ["O", "1a", 0.8995, 0.7647, 0.1312], ["O", "1a", 0.9366, 0.596, 0.8075], ["O", "1a", 0.9753, 0.1671, 0.3563]], "relaxed_in": "r²SCAN+U (U = 2.3 eV on Co, 1.7 eV on Mn and 1.4 eV on Ti)", "starting_structure": "a calculated one from the Materials Project"}, "ground_state": {"method": "r²SCAN+U", "program": "dft", "energy_above_hull_meV_per_atom": 15, "magnetic_order": "ferromagnetic", "kind_of_order_is_decided_in_this_method": false}, "notes_on_the_results": {"notes": ["By Löwdin's projections, Co's d orbitals hold 7.19 electrons, and dxy + dx²−y² − (dxz + dyz)/2 − dz² is +0.38, with z along the axis of Vzz. These counts move charge from anions to cations, so they compare only between sites with like neighbours, and to about 0.03 electron. A positive imbalance makes Vzz more positive, but uneven p orbitals, which aren't counted, often outweigh it.", "The remaining notes are on the crystal's structure and ground state.", "The crystal's structure is within 0.1 Å of space group R3.", "The crystal's relaxation began in space group R3 with 36 atoms in the primitive cell, and didn't keep that symmetry.", "The magnetic order is undecided, since the lowest states are too close to rank with confidence.", "The electrons with a U may settle in several states, and this is the lowest that a search found in this cell."]}, "run_times": {"this_property": ["r²SCAN+U single point with electric field gradients (36 atoms, 120 k-points, spin-polarised): 2.9 min on 16 vCPUs (AMD EPYC).", "r²SCAN+U single point (36 atoms, 120 k-points, spin-polarised): 6.5 min on 16 vCPUs (AMD EPYC).", "Together these used 2.5 vCPU-hours."]}}